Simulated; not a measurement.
{"formula": "Cu2Zn3Ga", "space_group": "C2/m", "property": "relaxed structure and formation energy", "method": {"name": "r²SCAN", "program": "dft", "known_error": "On alloys and other crystals with few anions or none in our tests, it missed measured formation enthalpies by 0.05 eV per atom and volumes by 1.5% on average. Its competing phases and elements may have used any of our builds. Put on one zero, their energies agreed within 0.13 meV per atom in nine of ten, but about one magnetic run in fifty ended in another state."}, "notes": ["A learned potential took the relaxation's first steps, and DFT finished it. No distortion of lower symmetry was looked for, except any that an order of spins or orbitals brings, so the crystal may be unstable against one.", "The hull is built from a list of measured and predicted phases of these elements, in the same method. Most of those were relaxed by a learned potential and then loosely by DFT, which in a few left the potential's cell as it was.", "In our tests the cohesive energies of 22 transition metals missed by 0.4 eV per atom on average, and a compound carries its elements' errors in proportion.", "The states at the Fermi level are averaged over about 0.1 eV.", "A label such as Cu1 counts that element's sites, in the structure's order.", "The formation energy is relative to fcc Cu, hcp Zn and α-Ga.", "Our list of phases has no other structure of this formula, so none was compared."], "values": {"formation_energy_eV_per_atom": -0.066, "energy_above_hull_meV_per_atom": 45, "cohesive_energy_eV_per_atom": 2.57, "band_gap_eV": 0.0, "states_at_fermi_level_per_eV_per_atom": 0.19, "unenhanced_sommerfeld_coefficient_mJ_per_K2_per_mol_of_atoms": 0.45, "density_g_per_cm3": 7.98, "volume_Å3_per_atom": 13.62, "magnetic_order": "none", "dimensions_of_bonding": 3, "is_polar": false, "nearest_neighbours_Å": {"Cu–Ga": 2.49, "Cu–Zn": 2.49, "Zn–Zn": 2.52}, "neighbours": {"Cu1": "2 Ga at 2.49 Å, 8 Zn (5 at 2.49 to 2.57 and 3 at 2.93 to 3.00 Å) and 2 Cu at 2.51 and 2.69 Å [distorted anticuboctahedron]", "Cu2": "7 Zn at 2.49 to 2.76 Å, 3 Ga at 2.53 Å and 1 Cu at 2.69 Å", "Zn1": "5 Cu at 2.51 to 2.70 Å, 4 Zn (1 at 2.52, 1 at 2.61 and 2 at 2.86 Å) and 2 Ga at 2.70 Å", "Zn2": "6 Zn (5 at 2.52 to 2.59 and 1 at 3.08 Å), 5 Cu at 2.53 to 2.93 Å and 1 Ga at 2.74 Å", "Zn3": "5 Cu (3 at 2.49 and 2 at 3.00 Å), 6 Zn at 2.59 to 3.08 Å and 2 Ga at 2.69 and 3.01 Å", "Ga": "5 Cu (2 at 2.49 and 3 at 2.53 Å) and 5 Zn at 2.69 to 3.01 Å"}, "shortest_distances_of_other_pairs_Å": {"Ga–Ga": 3.97}, "lowest_mixture_of_other_formulas": [{"formula": "Cu17Zn35", "space_group": "P1", "share_of_atoms": 0.722, "formation_energy_eV_per_atom": -0.115, "structure_is_from": "the Materials Project"}, {"formula": "CuGa2", "space_group": "Fm-3m", "share_of_atoms": 0.208, "formation_energy_eV_per_atom": -0.099, "structure_is_by_analogy": true}, {"formula": "Cu2ZnGa2", "space_group": "P-3m1", "share_of_atoms": 0.069, "formation_energy_eV_per_atom": -0.12, "structure_is_by_analogy": true}], "energy_above_that_mixture_meV_per_atom": 45}, "structure": {"cell": {"a": 12.241, "b": 4.146, "c": 6.478, "beta": 96.1}, "sites": [["Cu", "4i", 0.045, 0, 0.1836], ["Cu", "4i", 0.2605, 0, 0.3202], ["Zn", "4i", 0.1045, 0, 0.5668], ["Zn", "4i", 0.1929, 0, 0.937], ["Zn", "4i", 0.4316, 0, 0.143], ["Ga", "4i", 0.3589, 0, 0.6848]], "relaxed_in": "r²SCAN", "before_relaxation": {"source": "a calculated one from the Alexandria database", "space_group": "C2/m", "cell": {"a": 12.651, "b": 4.184, "c": 6.504, "beta": 95.06}, "sites": [["Cu", "4i", 0.0456, 0, 0.1825], ["Cu", "4i", 0.2611, 0, 0.3252], ["Zn", "4i", 0.1031, 0, 0.5682], ["Zn", "4i", 0.1927, 0, 0.9388], ["Zn", "4i", 0.4336, 0, 0.1508], ["Ga", "4i", 0.3589, 0, 0.6904]]}}, "notes_on_the_results": {"notes": ["The CuGa₂ in the mixture lies 21 meV per atom below a measured form, which is in space group P4/mmm (COD 1524302).", "No lower state came from starting with parallel spins."]}, "run_times": {"relaxation_and_ground_state": ["The learned potential PET-MAD, first guess at the structure, which DFT may not use (12 atoms): 10 s on 4 vCPUs (AMD EPYC).", "r²SCAN single point, 2 runs (12 atoms): 13 s (72 k-points, spin-polarised) and 16 s (216 k-points, light settings) on 4 vCPUs (AMD EPYC).", "r²SCAN single point, 3 runs (12 atoms): from 9 s (216 k-points, spin-polarised, light settings) to 11 s (560 k-points) on 16 vCPUs (AMD EPYC), summing to 30 s.", "r²SCAN relaxation, 2 runs (12 atoms): 15 s (240 k-points, 5 steps) and 21 s (560 k-points, 4 steps) on 16 vCPUs (AMD EPYC).", "r²SCAN single point with band energies (12 atoms, 288 k-points, bands at 348 k-points): 23 s on 16 vCPUs (AMD EPYC).", "Together these used 26 vCPU-minutes."]}}